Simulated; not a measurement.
{"fragment": "CHCHCHCHCH", "formula": "C5H5", "face": "CoSi₂(111)", "about": "Part of a network of reactions for the thermal atomic layer deposition of CoSi2 on itself. The slab was cut from the crystal at rev-vdW-DF2's lattice (a = 5.349 Å), and is 10.7 Å thick, with its lowest 50% of atoms held and Si outermost. In rev-vdW-DF2 it had the lowest surface energy of 18 endings of 9 low-index faces that aren't polar, each in its smallest cell, at chemical potentials midway between those of the film's equilibria with its two neighbouring solids. In rev-vdW-DF2's tests of this slab with Cl, CO and an adatom, a finer k-mesh than the energies' moved an energy of adsorption by up to 0.02 eV (1.6%), a wider cell (where the site was the same) by 0.01 eV (1.2%), and more held layers by 0.09 eV (7.5%), where the percentages are of those energies' mean size.", "method": "Plane-wave PAW DFT. rev-vdW-DF2 made the structures and vibrations, from starts that learned potentials proposed, and r²SCAN+rVV10, optB88-vdW and RPBE are single points on those structures. optB88-vdW is close kin to rev-vdW-DF2, so their agreement shows little, and RPBE has no dispersion, so it binds large fragments too weakly. A star marks what is adsorbed. Each fragment is alone in its cell on a clean face, where a film that grows is crowded and rough. Energies are electronic, with no zero-point energy unless they say so. The slab is Co36Si72, with its lowest 54 atoms held, in a cell of 1.12 nm² by 27.5 Å, with a dipole correction. Its k-mesh is 2×2 shifted for structures and 3×3 shifted for energies, which are extrapolated from a Gaussian smearing of 0.2 eV. Each energy had a search for lower electronic states. rev-vdW-DF2's also tested for a magnet, and the other methods have spin only where it found one. Free molecules and solids were relaxed in rev-vdW-DF2 too, in cells and meshes of their own, and each method has one cutoff for them and the slab. Atoms count as bonded within 1.22 times the sum of their covalent radii plus 0.1 Å, and hollows of different stacking aren't told apart. Wavenumbers are with the slab held still, so by the reduced mass the stretch of a bond to one of its atoms is too low, by up to about half where that atom is much the lighter.", "search": "The learned potential PET-MAD relaxed 112 starts, which were made by docking it at random sites. It then tried 96 changes to the lowest. Another learned potential relaxed 144 more starts. DFT relaxed 5 of the proposed structures.", "known_errors": ["Against 9 binding energies of H, O and small molecules on Ru, Rh and Ir, derived from measurements, the mean absolute error was 0.33 eV (29% of the mean size) in rev-vdW-DF2, 0.49 (43%) in r²SCAN+rVV10, 0.33 (29%) in optB88-vdW and 0.29 (25%) in RPBE. In rev-vdW-DF2, all of them were too strong. RPBE's error is mostly that of NH₃ and two alkanes, which it binds too weakly or not at all. In rev-vdW-DF2, 7 differences between them of over 0.2 eV (0.61 on average) were 25% off, and 100% had the right sign. So rev-vdW-DF2 missed our pass mark (0.2 eV and 25%, with differences under 50% off and 85% right in sign). Trends between faces are barely tested. No measured case had a halogen, a precursor or a large ligand, or was on Mo or a compound.", "A random 75 early fragments were searched again, about three times as hard and from another seed. In rev-vdW-DF2 that found a state over 0.1 eV lower (3% of a mean formation energy) in 6 of them, by at most 0.8 eV. The larger ones among them had had about 50 to 65 starts on PET-MAD, where later ones have 112."], "first_starts_that_became_something_else_on_PET-MAD": {"(Cp)*": 4, "cyclo[CH(CHCH)CHCH]*": 3, "CHCHCHCCH* + H*": 1, "cyclo[CH(CH)CHCHCH]*": 1}, "formation_energy_eV": {"reaction": "5 CH4(g) → CHCHCHCHCH* + 7.5 H2(g)", "rev-vdW-DF2": 5.33, "r²SCAN+rVV10": 5.73, "optB88-vdW": 5.37, "RPBE": 6.99, "range": "1.66 eV, 28% of their mean size (0.40 eV without RPBE)", "signs": "agree"}, "in_rev-vdW-DF2": {"bonded": "C to 1 Co and 1 Si (×3)", "bonds_to_the_slab_Å": {"C1–Si(s)": [1.86], "C1–Co(s)": [2.01], "C3–Co(s)": [2.23], "C3–Si(s)": [2.41], "C9–Si(s)": [1.82], "C9–Co(s)": [2.3]}, "own_bonds_Å": {"C1–C3": 1.44, "C3–C5": 1.47, "C5–C7": 1.37, "C7–C9": 1.44}, "bader_charge_e": -1.72, "bader_charges_e": {"C1": -0.83, "C3": -0.18, "C5": -0.04, "C7": -0.01, "C9": -0.85}, "work_function_eV": {"clean": 5.15, "with_it": 4.6}, "d_band_centre_of_the_bonded_atoms_when_clean_eV": -1.26, "largest_move_of_a_slab_atom_Å": 0.18, "wavenumbers_cm-1": "115 147 205 254 290 348 454 494 582 642 705 748 787 868 881 924 943 1056 1110 1166 1204 1263 1355 1393 1517 2929 2972 3008 3026 3056", "poses_and_their_eV_above_it_on_the_structures_mesh": [["C to 1 Co and 1 Si (×3)", 0.0], ["C to 1 Co and 1 Si (×2); C to 1 Co", 0.07], ["C to 1 Co and 1 Si (×2)", 0.24], ["C to 1 Co and 1 Si (×2); C to 1 Co; C to 1 Si", 0.35]], "structure_Å": "C1 0.00 0.00 1.24; H2 0.57 -0.84 1.67; C3 0.37 1.34 1.61; H4 -0.50 2.01 1.78; C5 1.56 1.72 2.36; H6 1.43 2.56 3.05; C7 2.82 1.16 2.32; H8 3.53 1.55 3.05; C9 3.31 0.14 1.43; H10 4.09 -0.50 1.86; Co(s) 0.58 0.76 -0.53; Si(s) -1.44 -0.43 0.13; Si(s) 0.55 3.01 -0.11; Co(s) 4.35 0.78 -0.52; Si(s) 2.43 -0.46 -0.04"}, "run_times": ["a search for a fragment's poses with the learned potential PET-MAD (118 atoms): 981 s on 16 vCPUs (AMD EPYC).", "relaxations with a learned potential, and not DFT (118 atoms): 30 s on one shared H100.", "rev-vdW-DF2 relaxation of a slab, 6 runs (108 to 118 atoms): 32 to 182 s each on 16 vCPUs (AMD EPYC).", "rev-vdW-DF2 single point on a slab, with a search for lower electronic states, 4 runs (108 to 118 atoms): 19 to 388 s each on 16 vCPUs (AMD EPYC).", "r²SCAN+rVV10 single point on a slab, with a search for lower electronic states, 2 runs (108 to 118 atoms): 115 to 325 s each on 16 vCPUs (AMD EPYC, Intel Xeon).", "optB88-vdW single point on a slab, with a search for lower electronic states, 2 runs (108 to 118 atoms): 45 to 81 s each on 16 vCPUs (AMD EPYC).", "RPBE single point on a slab, with a search for lower electronic states, 2 runs (108 to 118 atoms): 34 to 60 s each on 16 vCPUs (AMD EPYC).", "rev-vdW-DF2 force constants of an adsorbate by finite differences in the DFT code, 2 runs (118 atoms): 464 to 627 s each on 16 vCPUs (AMD EPYC)."]}